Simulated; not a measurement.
{"film": "densified amorphous SiO₂", "guest": "Al", "charge": "0", "method": "Plane-wave PAW DFT in our DFT code, at Γ, in fixed periodic cells with one added atom of the guest. Many starts were proposed by a learned potential, and r²SCAN found every structure here, with a cutoff of 330 eV, coarse grids and a held total spin. Energies are single points at those structures, with a free spin and the program's search for lower electronic states, in r²SCAN, r²SCAN+rVV10 and PBEsol at 570 eV, and in HSE06 and DD-PBE0 at 510 eV. (The cutoffs are smooth, and the program's warnings quote their upper ends, 10% higher.) Another method may prefer another site, spin or path than r²SCAN's. DD-PBE0 is PBE0 with 1/ε∞ of exact exchange, here 0.43. A full shell with a wide gap was tested for a magnetic state only in r²SCAN. There is no spin–orbit coupling, and no thermal or zero-point term. A cell's highest filled and lowest empty Kohn–Sham levels are given where they lie at the guest, shifted for its images, which can put them outside the gap.", "cells": "The film is modelled by 5 periodic cells, with no surface, which were chosen from 12 for a low energy and a wide gap. Each was built from chosen groups, with no dangling bond, by Wooten, Winer and Weaire's bond switching on our own rough springs, at a chosen 2.7 g/cm³, so its chemistry is assumed, and a deposited film has more defects. The learned potential PET-MAD-S 1.6 then relaxed each, with or without a brief anneal, and kept whichever of 40 or more local disturbances lowered it, and r²SCAN+rVV10 relaxed it to zero stress. This record uses 2 of them.", "check_against_measurements": "This film and charge haven't been checked. In the method's main check, which it missed, singly charged ions' barriers in SiO₂ and As₂Se₃ were about a quarter too low. Six looser comparisons were from 56% too low to 31% too high, and four disputed or doubtful measurements were missed by factors of 2 to 9.", "known_errors": "Cells' barriers scatter by a median 21% of their mean. A missed chain leaves a barrier too high, and a missed site too low. Searched twice as hard from another seed, 11 barriers under 2.8 eV moved by a mean of 7% (37% at worst). Higher ones are usually too high: 11 moved by a mean of 12% (39% at worst), mostly downwards. The RPA, at r²SCAN's structures, differed from 113 full shells' barriers by a mean of 4%, and VASP's r²SCAN from 14 barriers by 1%. In cells four times as large, 9 barriers at charge +1 moved by a mean of 1.4%, and 3 other saddles weren't found again. Real films have rarer and deeper traps, and other defects, than a few small cells do.", "film_alone": {"atoms_in_a_cell": {"Si": 40, "O": 80}, "density_g_per_cm3": 2.57, "r²SCAN_permittivity_at_Γ_as_a_median_of_three_cells": {"static": 4.32, "optical": 2.33}, "gap_at_Γ_eV": {"r²SCAN": 6.37, "r²SCAN+rVV10": 6.26, "PBEsol": 5.62, "HSE06": 7.54, "DD-PBE0": 10.23}}, "definitions": "A cell's barrier is the highest top on the lowest chain of hops found that takes the guest from its lowest site to a site at least 10 Å away, and counts from the lowest site. The search, in r²SCAN, pulled the guest from the low sites in many directions, ran elastic bands between some of them, converged the saddles that mattered, and relaxed to both sides of each. The other methods were run only at the first site and r²SCAN's one or two highest tops, so they can miss their own highest. It's that atom's own barrier, with no field and no other defect. The charge is the whole cell's, and the barrier has no correction for its images. The film's strain energy is that of its atoms as they stand, with the guest taken away, over the untouched film. Its lasting change compares the last site with the first, each emptied and relaxed. Two of the film's atoms count as bonded up to 0.33 Å over their covalent radii's sum, unless both are Si, Ge, B or P and they share two or more N, O or C neighbours. A bond is listed as broken or made only if their distance also changes by over 0.5 Å, and a metal's contacts with metals, Si or Ge aren't listed.", "this_charge's_mean_energy_over_the_stablest_at_mid-gap_eV": {"r²SCAN": 1.12, "HSE06": 1.5}, "mean_barrier_eV": {"r²SCAN": 2.76, "r²SCAN+rVV10": 2.72, "PBEsol": 2.36, "HSE06": 2.69, "DD-PBE0": 2.8}, "methods_spread_percent_of_r²SCAN's": 16, "methods_agree_on_the_cells'_order": true, "rates": {"about": "log₁₀ of the rate a second of such a move, from each method's mean barrier, with an assumed prefactor of 10¹³ a second, no field, and the film and the charge unchanged. An error of 0.2 eV is 1.5 powers of ten at 400 °C.", "100 °C": {"r²SCAN": -24.3, "r²SCAN+rVV10": -23.7, "PBEsol": -18.9, "HSE06": -23.3, "DD-PBE0": -24.8, "r²SCAN's_slowest_and_fastest_cells": [-30.7, -17.8]}, "400 °C": {"r²SCAN": -7.7, "r²SCAN+rVV10": -7.4, "PBEsol": -4.7, "HSE06": -7.1, "DD-PBE0": -8.0, "r²SCAN's_slowest_and_fastest_cells": [-11.2, -4.1]}}, "by_cell": {"cell 1": {"search": "12 paths that a learned potential proposed, 1884 pulls (388 of them drawing together atoms of the film that had lost a bond) and 29 bands met 390 sites and 122 converged saddles, in 48,062 force calls, of which the last 14,520 gained little or nothing.", "barrier_eV": {"r²SCAN": 3.23, "r²SCAN+rVV10": 3.18, "PBEsol": 2.91, "HSE06": 3.24, "DD-PBE0": 3.34}, "r²SCAN": {"lowest_site": {"film's_bonds_changed": {"broken": {"Si–O": 4}, "made": {"Si–Si": 1, "Si–O": 1}}, "neighbours_Å": "O 1.71, O 1.73, O 1.74, O 1.95", "guest's_Bader_charge_e": 2.6, "cell's_moment_μB": 1.0, "guest's_Hirshfeld_moment_μB": 0.01, "highest_filled_level": {"over_the_film's_valence_edge_eV": 2.55, "share_on_the_guest": 0.0}, "lowest_empty_level": {"over_the_film's_valence_edge_eV": 4.7, "share_on_the_guest": 0.0}, "film's_strain_energy_eV": 14.28, "atoms_within_3.6_Å_of_the_guest_xyz": "O -1.03 -1.21 -0.64; O 1.55 -0.54 0.54; O -0.91 1.04 1.05; O 0.21 1.42 -1.31; Si -2.50 1.18 1.10; O 2.21 0.12 -2.11; Si 2.96 0.09 0.93; Si 1.25 1.30 -2.61; Si -0.09 3.10 -0.72; Si -2.16 -2.12 -1.23; O -3.02 1.35 -0.43; O -0.50 -1.41 3.01; O 2.65 1.61 1.36; O 0.55 -3.10 1.36; O 1.03 3.37 0.44"}, "highest_top": {"distance_from_the_lowest_site_Å": 5.1, "film's_bonds_changed_since_then": {"broken": {"Si–O": 2, "Si–Si": 1}, "made": {"Si–O": 4}}, "neighbours_Å": "O 1.70, O 1.78, O 2.02", "guest's_Bader_charge_e": 1.91, "cell's_moment_μB": 1.0, "guest's_Hirshfeld_moment_μB": 0.52, "highest_filled_level": {"over_the_film's_valence_edge_eV": 3.89, "share_on_the_guest": 0.49}, "film's_strain_energy_eV": 8.73, "atoms_within_3.6_Å_of_the_guest_xyz": "O 1.68 -0.24 -0.03; O -0.50 -0.16 1.70; O -1.14 1.61 -0.40; Si 1.08 1.02 2.23; Si -1.78 1.07 -1.88; O -0.67 0.48 -2.86; Si -1.85 -0.87 2.26; O 0.72 -2.66 -1.40; O -2.90 -0.91 1.01; Si 3.23 -0.56 -0.19; O -2.95 0.02 -1.55; Si -1.94 2.70 0.63; O 1.85 -0.30 2.88"}, "hops": [{"top_eV": 3.05, "top_is": "the highest point of a pull or a band, as no saddle converged", "neighbours_at_the_top_Å": "O 1.71, O 1.72, O 2.07, O 2.36, Si 2.38, O 2.47", "next_site_eV": 1.45, "neighbours_there_Å": "O 1.71, O 2.07, Si 2.39", "guest_moves_Å": 2.2, "film's_largest_move_Å": 3.1, "lesser_sites_passed": 6}, {"top_eV": 3.0, "top_is": "the highest point of a pull or a band, as no saddle converged", "neighbours_at_the_top_Å": "O 2.21", "next_site_eV": 1.72, "neighbours_there_Å": "O 1.71, O 2.05, Si 2.38", "guest_moves_Å": 0.7, "film's_largest_move_Å": 2.3, "lesser_sites_passed": 3}, {"top_eV": 3.14, "neighbours_at_the_top_Å": "O 2.37", "next_site_eV": 1.89, "neighbours_there_Å": "O 1.74, O 2.14, Si 2.39", "guest_moves_Å": 2.4, "film's_largest_move_Å": 1.3}, {"top_eV": 3.23, "neighbours_at_the_top_Å": "O 1.70, O 1.78, O 2.02", "next_site_eV": 0.68, "neighbours_there_Å": "O 1.74, O 2.01, Si 2.42", "guest_moves_Å": 5.3, "film's_largest_move_Å": 1.4, "lesser_sites_passed": 7}, {"top_eV": 2.37, "neighbours_at_the_top_Å": "O 1.69, O 1.72", "next_site_eV": 1.09, "neighbours_there_Å": "O 1.71, O 1.83, O 1.92, Si 2.44", "guest_moves_Å": 4.7, "film's_largest_move_Å": 1.1, "lesser_sites_passed": 11}, {"top_eV": 2.91, "neighbours_at_the_top_Å": "O 1.84, O 1.86, O 2.11, Si 2.37", "next_site_eV": 2.91, "neighbours_there_Å": "O 1.84, O 1.86, O 2.06, Si 2.38", "guest_moves_Å": 0.8, "film's_largest_move_Å": 1.0}], "film's_bonds_changed_at_the_end": {"broken": {"Si–Si": 1, "Si–O": 1}, "made": {"Si–O": 4}}, "lasting_change_in_the_film_eV": -4.91}}, "cell 2": {"search": "8 paths that a learned potential proposed, 372 pulls and 17 bands met 158 sites and 48 converged saddles, in 14,874 force calls, of which the last 3,645 gained little or nothing.", "barrier_eV": {"r²SCAN": 2.28, "r²SCAN+rVV10": 2.26, "PBEsol": 1.81, "HSE06": 2.14, "DD-PBE0": 2.26}, "r²SCAN": {"lowest_site": {"film's_bonds_changed": {"broken": {"Si–O": 1}}, "neighbours_Å": "O 1.72, O 2.15, Si 2.49", "guest's_Bader_charge_e": 1.63, "cell's_moment_μB": 1.0, "guest's_Hirshfeld_moment_μB": 0.58, "highest_filled_level": {"over_the_film's_valence_edge_eV": 3.89, "share_on_the_guest": 0.53}, "lowest_empty_level": {"over_the_film's_valence_edge_eV": 5.89, "share_on_the_guest": 0.41}, "film's_strain_energy_eV": 5.62, "atoms_within_3.6_Å_of_the_guest_xyz": "O 0.16 1.29 1.12; O -1.95 0.42 -0.81; Si 2.02 0.59 -1.34; O -2.51 0.40 1.62; Si -1.89 0.32 -2.46; O 1.43 -1.47 2.37; Si 0.12 2.83 1.46; O -0.63 1.15 -3.00; O 2.97 -0.76 -1.17; Si -3.28 0.56 0.23; O 2.83 1.95 -0.84; O -1.68 -1.24 -2.85"}, "highest_top": {"distance_from_the_lowest_site_Å": 9.0, "film's_bonds_changed_since_then": {"made": {"Si–O": 1}}, "neighbours_Å": "O 2.21, O 2.44", "guest's_Bader_charge_e": 0.52, "cell's_moment_μB": 1.0, "guest's_Hirshfeld_moment_μB": 0.4, "film's_strain_energy_eV": 1.07, "atoms_within_3.6_Å_of_the_guest_xyz": "O 0.24 0.98 1.96; O 1.17 2.14 -0.15; O 0.39 -2.75 0.66; Si 0.94 2.36 1.43; O -2.06 -1.23 1.71; O -2.60 -0.76 -1.26; Si -2.94 -0.76 0.38; Si 1.95 -2.24 0.79; O 2.16 -1.15 1.98; O 0.31 -2.53 -1.96; O 0.36 2.19 -2.50; O 2.61 -2.14 -0.71; Si 0.71 3.19 -1.32; Si -0.13 -3.47 -0.69"}, "hops": [{"top_eV": 2.15, "neighbours_at_the_top_Å": "O 2.30, Si 2.56", "next_site_eV": 1.62, "neighbours_there_Å": "O 1.71, Si 2.42", "guest_moves_Å": 2.6, "film's_largest_move_Å": 1.3, "lesser_sites_passed": 1}, {"top_eV": 2.17, "neighbours_at_the_top_Å": "O 2.39", "next_site_eV": 2.02, "neighbours_there_Å": "O 2.40", "guest_moves_Å": 4.1, "film's_largest_move_Å": 1.0, "lesser_sites_passed": 4}, {"top_eV": 2.28, "neighbours_at_the_top_Å": "O 2.21, O 2.44", "next_site_eV": 0.44, "neighbours_there_Å": "O 1.74, O 2.17, Si 2.49", "guest_moves_Å": 4.3, "film's_largest_move_Å": 1.5, "lesser_sites_passed": 2}, {"top_eV": 1.45, "neighbours_at_the_top_Å": "O 1.71, O 1.85, O 1.91, Si 2.36", "next_site_eV": 1.35, "neighbours_there_Å": "O 1.71, O 1.75, O 1.91, Si 2.49", "guest_moves_Å": 2.1, "film's_largest_move_Å": 0.7}], "film's_bonds_changed_at_the_end": {"broken": {"Si–O": 2}, "made": {"Si–O": 1}}, "lasting_change_in_the_film_eV": 0.0}}}, "run_times": ["further relaxations at one charge, in r²SCAN at the searches' cutoff, in our DFT code, 2 runs (121 atoms): 92 to 97 s each on one H200.", "a stretch of the search for hops, in r²SCAN at the searches' cutoff, in our DFT code, 5 runs (121 atoms): 792 to 2,879 s each on one H200.", "searches for saddles and their ends with a learned potential, and not DFT, 4 runs (121 atoms): 651 to 738 s each on one shared H100.", "saddles from proposed paths, in r²SCAN at the searches' cutoff, in our DFT code, 2 runs (121 atoms): 329 to 471 s each on one H200.", "a stretch of the search for hops, in r²SCAN at the searches' cutoff, in our DFT code, 2 runs (121 atoms): 31 to 4,249 s each on one H100.", "single points in r²SCAN, with the search for lower states, in our DFT code, 7 runs (120 to 121 atoms): 51 to 2,151 s each on 8 vCPUs (AMD EPYC, Intel Xeon).", "single points in r²SCAN, then r²SCAN+rVV10, then PBEsol, with the search for lower states, in our DFT code, 6 runs (121 atoms): 197 to 521 s each on 8 vCPUs (AMD EPYC, Intel Xeon).", "single points in HSE06, then DD-PBE0, with the search for lower states, in our DFT code, 4 runs (121 atoms): 22 to 28 s each on one H200.", "single points in HSE06, then DD-PBE0, with the search for lower states, in our DFT code, 2 runs (121 atoms): 21 to 31 s each on one H100.", "relaxations of the film with the guest taken out, in r²SCAN at the searches' cutoff, in our DFT code, 2 runs (120 atoms): 225 to 443 s each on 4 vCPUs (AMD EPYC, Intel Xeon)."]}